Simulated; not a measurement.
{"material": "Pm-3m RuAl(110) on R3m NiS(11-20)", "family": "joints between two conductors", "design": {"substrate": "NiS", "film": "RuAl", "fit": 1}, "method": "One abrupt interface between two stoichiometric slabs in vacuum, at 0 K, with the film strained to the substrate. Indices are on the axes of each space group's standard setting. Each crystal was relaxed beforehand in r²SCAN+rVV10 in VASP. The learned potential PET-MAD ranked its faces and endings, and with D3 chose the arrangement, and but for magnetic metals and some other magnets set the film's thinning and inner displacements and each slab's far face, which DFT holds as they are. r²SCAN+rVV10 in our DFT code (PAW, 480 eV, dipole correction) relaxed up to 6 Å on each side of the interface, and the same atoms of each slab alone, for up to three pairs of endings. The values are those of the pair whose joined cell has the lowest energy in that DFT, once their unlike far faces are allowed for. The joined cells have the same atoms, and what one far face costs more than another is taken from single points of the same method, on slabs as wide as one repeat of the ending, which have those far faces, as the potential relaxed them, under the same top.", "check_against_measurements": {"summary": "The works were compared with published values for 30 pairs. The 6 pairs of solid elements, whose values rest on estimated surface energies, were 0.27 J/m² off (root mean square), but the 24 of a metal on a carbide, nitride or boride, mostly measured as liquid drops and then raised by 28% (the median by which the solid metals' calculated surface energies exceed their liquids' measured surface tensions), were 1.3 J/m² too high on average, and their differences hardly beat predicting none (1.15 against 1.26 J/m²). The work functions of 41 faces, nearly all of elements, were 0.31 eV off, and 0.11 eV too low on average. Works between other compounds, and the distance, are unchecked. About a fifth of the library was added after this comparison: most of its magnets, ordered alloys and semimetals, every crystal of over 24 atoms, and those with Pr, Nd or a noble gas.", "properties": {"work of separation": {"bar": "missed, with an error in a change of 1.18 J/m², against a bar of 0.45 and 1.44 for predicting no change", "least_change_taken_as_resolved": "1.45 J/m²"}, "contact potential": {"bar": "missed, with an error in a change of 0.41 eV, against a bar of 0.30 and 0.82 for predicting no change", "least_change_taken_as_resolved": "0.45 eV"}}}, "warnings": ["Nothing tests how far the two crystals would react in time, or whether this interface could be grown. Other faces, endings or oxygen contents can give very different values."], "caution": "Some of these results are doubtful; see the notes after them.", "substrate": {"formula": "NiS", "space_group": "R3m", "lattice_lengths_A": [9.471, 9.471, 3.118], "face": "(11-20)", "cells_in_the_ending": 1, "outer_planes_before_relaxing": "S, Ni at 0.3 Å, NiS at 1.6 Å, Ni at 2.8 Å", "on_the_relaxed_bare_face": "each element's outermost atom lies at a depth of 0.0 Å for S and 0.6 Å for Ni", "bare_work_function_eV": 5.53}, "film": {"formula": "RuAl", "space_group": "Pm-3m", "lattice_lengths_A": [2.979, 2.979, 2.979], "face": "(110)", "cells_in_the_ending": 1, "outer_planes_before_relaxing": "RuAl, RuAl at 2.1 Å", "on_the_relaxed_bare_face": "each element's outermost atom lies at a depth of 0.0 Å for Ru and 0.0 Å for Al", "note": "The lattice lengths are the unstrained crystal's, and the bare levels the strained film's.", "bare_work_function_eV": 4.81}, "fit": "4 cells of RuAl(110) on 3 of NiS(11-20), with [001] along [1-102], in 51.1 Å² and 102 atoms; the film is strained by +4.7% and −2.6% in the plane and −0.1% along its normal", "values": {"work_of_separation_J_per_m2": 2.7, "shortest_distance_across_A": 2.25, "contact_potential_eV": -0.72}, "standard_errors": {"work_of_separation_J_per_m2": 0.01, "contact_potential_eV": 0.08, "shortest_distance_across_A": 0.02}, "definitions": {"work_of_separation_J_per_m2": "The energy to part the interface into two relaxed slabs, with the film still strained.", "shortest_distance_across_A": "The shortest distance between an atom of the substrate and one of the film.", "contact_potential_eV": "The film's work function less the substrate's, on the bare faces that join.", "standard_errors": "Rough allowances for tied endings, a field in a slab, charge in r²SCAN's bands or a semimetal's gap on the k-mesh. They aren't statistical, and leave out the method's own error."}, "search": ["the learned potential PET-MAD, with D3's dispersion, relaxed 30 placings of 3 pairs of endings, and has a work of separation of 2.90 J/m² for this one", "NiS ends, before relaxing and in one cell of its face, in S, Ni at 0.3 Å, NiS at 1.6 Å, Ni at 2.8 Å", "RuAl ends, before relaxing and in one cell of its face, in RuAl, RuAl at 2.1 Å"], "other_endings": ["in the same DFT with NiS ending in NiS, Ni at 1.2 Å, S at 1.6 Å, which ranks 0.01 J/m² behind: contact potential −0.55 eV and work of separation 2.68 J/m², with a bare work function of 5.36 eV for NiS and Ru–S nearest across (its joined cell's furthest atom, of Ni, moved 0.31 Å)", "in the same DFT with NiS ending in Ni, S at 0.3 Å, S at 1.9 Å, Ni at 2.2 Å, which ranks 0.13 J/m² behind: contact potential −0.85 eV and work of separation 2.75 J/m², with a bare work function of 5.66 eV for NiS and Ru–S nearest across (its joined cell's furthest atom, of Ni, moved 1.18 Å; less sure, for a rearranged bare slab)", "another pair of endings ties with the first in this ranking, so its values could have come first"], "bonding": "shortest distance across 2.25 Å (Al–S, the film's atom first); contacts within 1.17 times their covalent radii and 0.7 Å of both atoms' shortest: Al–S 3.9 per nm² at 2.25–2.39 Å, Ru–S 11.7 per nm² at 2.27–2.77 Å, Al–Ni 7.8 per nm² at 2.44–2.71 Å, Ru–Ni 11.7 per nm² at 2.60–2.96 Å", "structure": {"cell_A": [[2.078, 5.468, 0.0], [-7.274, 5.468, 0.0], [0.0, 0.0, 38.4]], "symbols": "S Ni Ni S Ni S S Ni Ni S Ni S S Ni Ni S Ni S S Ni Ni S Ni S S Ni Ni S Ni S S Ni Ni S Ni S S Ni Ni S Ni S S Ni Ni S Ni S S Ni Ni S Ni S Ru Al Ru Al Ru Al Ru Al Ru Al Ru Al Ru Al Ru Al Ru Al Ru Al Ru Al Ru Al Ru Al Ru Al Ru Al Ru Al Ru Al Ru Al Ru Al Ru Al Ru Al Ru Al Ru Al Ru Al", "substrate_atoms": 54, "positions_from_the_learned_potential_A": [[-3.05, 6.14, 6.65], [-4.64, 4.71, 7.28], [-4.28, 6.85, 8.4], [-4.14, 9.0, 8.2], [-4.15, 4.8, 9.74], [-2.7, 6.41, 9.97], [-4.75, 9.12, 11.55], [-3.12, 7.48, 11.9], [-5.2, 4.17, 13.14], [-1.63, 6.36, 13.14], [-3.12, 7.48, 14.39], [-4.76, 9.14, 14.71], [-2.62, 6.34, 16.3], [-4.16, 4.75, 16.66], [-4.17, 6.97, 17.67], [-3.85, 9.1, 17.58], [-3.46, 5.03, 19.26], [-2.58, 7.51, 19.66], [-6.17, 6.14, 6.65], [1.59, 4.71, 7.28], [-0.12, 1.38, 8.4], [0.02, 3.53, 8.2], [-5.19, 10.27, 9.74], [-5.82, 6.41, 9.97], [-0.59, 3.65, 11.55], [-6.24, 7.48, 11.9], [1.04, 4.17, 13.14], [-4.75, 6.36, 13.14], [-6.24, 7.48, 14.39], [-0.57, 3.65, 14.76], [-5.8, 6.35, 16.24], [-5.35, 10.28, 16.6], [0.22, 1.41, 17.94], [0.54, 3.62, 18.13], [-5.03, 10.05, 19.22], [-5.37, 5.98, 19.44], [0.07, 6.14, 6.65], [-1.52, 4.71, 7.28], [-1.16, 6.85, 8.4], [-3.1, 3.53, 8.2], [-1.03, 4.8, 9.74], [0.42, 6.41, 9.97], [-3.71, 3.65, 11.55], [-2.08, 2.01, 11.9], [-2.08, 4.17, 13.14], [-0.59, 0.89, 13.14], [-2.08, 2.01, 14.39], [-3.7, 3.64, 14.74], [0.43, 6.44, 16.36], [-0.91, 4.73, 16.7], [-1.04, 6.91, 17.99], [-2.63, 3.67, 17.82], [-1.13, 4.36, 19.22], [-1.42, 1.22, 19.47], [-5.98, 7.31, 31.75], [-1.3, 1.16, 31.75], [-0.78, 2.52, 29.67], [-6.5, 5.94, 29.69], [-5.98, 7.31, 27.6], [-1.3, 1.16, 27.59], [-0.79, 2.52, 25.5], [-6.49, 5.94, 25.51], [-5.99, 7.32, 23.42], [-1.3, 1.16, 23.39], [-0.8, 2.55, 21.2], [-6.58, 5.95, 21.49], [-4.94, 10.04, 31.75], [-0.26, 3.89, 31.75], [0.26, 5.26, 29.67], [-5.46, 8.67, 29.69], [-4.94, 10.04, 27.6], [-0.26, 3.89, 27.59], [0.26, 5.26, 25.51], [-5.46, 8.67, 25.52], [-4.94, 10.02, 23.44], [-0.26, 3.9, 23.44], [0.33, 5.24, 21.18], [-5.46, 8.69, 21.37], [-2.86, 3.21, 31.75], [-3.38, 7.99, 31.75], [-4.94, 3.89, 29.67], [-1.3, 7.31, 29.69], [-2.86, 3.21, 27.6], [-3.38, 7.99, 27.59], [-4.94, 3.89, 25.5], [-1.3, 7.31, 25.5], [-2.86, 3.22, 23.41], [-3.37, 8.0, 23.39], [-5.0, 3.86, 21.14], [-1.2, 7.29, 21.47], [-1.82, 5.94, 31.75], [-4.42, 5.26, 31.75], [-3.9, 6.62, 29.67], [-2.34, 4.57, 29.69], [-1.82, 5.94, 27.6], [-4.42, 5.26, 27.59], [-3.9, 6.63, 25.5], [-2.34, 4.58, 25.51], [-1.82, 5.94, 23.4], [-4.43, 5.24, 23.41], [-4.0, 6.6, 21.26], [-2.34, 4.58, 21.37]], "relaxed_positions_A": [[-3.05, 6.14, 6.65], [-4.64, 4.71, 7.28], [-4.28, 6.85, 8.4], [-4.14, 9.0, 8.2], [-4.15, 4.8, 9.74], [-2.7, 6.41, 9.97], [-4.75, 9.12, 11.55], [-3.12, 7.48, 11.9], [-5.2, 4.17, 13.14], [-1.63, 6.36, 13.14], [-3.12, 7.48, 14.39], [-4.77, 9.13, 14.71], [-2.65, 6.38, 16.32], [-4.15, 4.74, 16.64], [-4.29, 6.94, 17.61], [-3.85, 9.06, 17.64], [-3.43, 5.11, 19.26], [-2.51, 7.48, 19.69], [-6.17, 6.14, 6.65], [1.59, 4.71, 7.28], [-0.12, 1.38, 8.4], [0.02, 3.53, 8.2], [-5.19, 10.27, 9.74], [-5.82, 6.41, 9.97], [-0.59, 3.65, 11.55], [-6.24, 7.48, 11.9], [1.04, 4.17, 13.14], [-4.75, 6.36, 13.14], [-6.24, 7.48, 14.39], [-0.58, 3.65, 14.77], [-5.83, 6.3, 16.19], [-5.33, 10.24, 16.61], [0.2, 1.41, 17.9], [0.54, 3.6, 18.12], [-5.03, 10.08, 19.23], [-5.36, 6.02, 19.45], [0.07, 6.14, 6.65], [-1.52, 4.71, 7.28], [-1.16, 6.85, 8.4], [-3.1, 3.53, 8.2], [-1.03, 4.8, 9.74], [0.42, 6.41, 9.97], [-3.71, 3.65, 11.55], [-2.08, 2.01, 11.9], [-2.08, 4.17, 13.14], [-0.59, 0.89, 13.14], [-2.08, 2.01, 14.39], [-3.7, 3.64, 14.74], [0.43, 6.41, 16.34], [-0.95, 4.74, 16.7], [-0.98, 6.93, 18.0], [-2.63, 3.68, 17.84], [-1.12, 4.44, 19.21], [-1.38, 1.2, 19.49], [-5.97, 7.33, 31.78], [-1.29, 1.18, 31.78], [-0.77, 2.54, 29.7], [-6.49, 5.96, 29.72], [-5.97, 7.33, 27.63], [-1.29, 1.17, 27.61], [-0.79, 2.53, 25.52], [-6.48, 5.96, 25.53], [-5.97, 7.34, 23.43], [-1.29, 1.17, 23.41], [-0.77, 2.61, 21.17], [-6.57, 5.95, 21.52], [-4.93, 10.06, 31.78], [-0.25, 3.91, 31.78], [0.27, 5.28, 29.7], [-5.45, 8.69, 29.72], [-4.93, 10.06, 27.63], [-0.26, 3.91, 27.61], [0.27, 5.29, 25.53], [-5.46, 8.69, 25.55], [-4.93, 10.05, 23.47], [-0.26, 3.92, 23.47], [0.35, 5.24, 21.22], [-5.43, 8.72, 21.39], [-2.85, 3.23, 31.78], [-3.37, 8.01, 31.78], [-4.93, 3.91, 29.7], [-1.29, 7.33, 29.72], [-2.85, 3.22, 27.63], [-3.37, 8.01, 27.61], [-4.93, 3.91, 25.52], [-1.3, 7.33, 25.52], [-2.84, 3.24, 23.42], [-3.35, 8.02, 23.41], [-4.99, 3.88, 21.16], [-1.17, 7.31, 21.49], [-1.81, 5.96, 31.78], [-4.41, 5.28, 31.78], [-3.89, 6.64, 29.7], [-2.33, 4.59, 29.72], [-1.81, 5.96, 27.63], [-4.41, 5.28, 27.61], [-3.89, 6.65, 25.51], [-2.33, 4.59, 25.53], [-1.82, 5.96, 23.42], [-4.42, 5.25, 23.42], [-4.01, 6.62, 21.29], [-2.34, 4.61, 21.38]], "largest_force_eV_per_A": 0.031}, "notes_on_the_results": {"warnings": ["The comparison with measurements ranked the pairs of endings by their works of separation less the learned potential's costs of cutting their faces, and wasn't repeated with this ranking."]}, "run_times": ["structure search with the learned potential PET-MAD and D3 (102 atoms): 226 s on 16 vCPUs (AMD EPYC).", "r²SCAN+rVV10 relaxation of a slab in our DFT code, 7 runs (48 to 102 atoms): 49 to 327 s each on 16 vCPUs (Intel Xeon).", "r²SCAN+rVV10 single point of a slab in our DFT code, 7 runs (48 to 102 atoms): 30 to 458 s each on 16 vCPUs (Intel Xeon).", "r²SCAN+rVV10 single points of two or three slabs that differ in their far faces, for the ranking, in our DFT code, 2 runs (18 to 24 atoms): 62 to 122 s each on 16 vCPUs (Intel Xeon)."]}